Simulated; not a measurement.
{"formula": "Ba3Ag4Al4", "space_group": "I-43m", "property": "optical response and colour of a metal", "method": {"name": "r²SCAN", "program": "dft", "known_error": "In our tests on 21 metals, its reflectance near 633 nm missed the measured one by 4 percentage points in the median, but by 19 to 28 in copper, TiN and AuAl₂, and in an earlier test by 38 in VN."}, "notes": ["The spectrum is that of independent particles, without local fields or spin–orbit coupling. The free electrons' damping isn't calculated, but taken as 0.1 eV. The transitions between bands are smeared by 0.1 eV, and their lifetimes, which would smooth peaks and dips, are left out.", "A reflectance is a flat surface's at normal incidence, and the colour is that of its mirror reflection in daylight. They and ε are means over polarisations. The film is free-standing and has that mean ε, and the sunlight is AM1.5G. The sphere is far smaller than the wavelength, and a value for a range is a mean over photon energy. The dip is the lowest clear local minimum from 390 to 750 nm, and its place is only rough.", "r²SCAN puts the filled d bands of Ag too high, so any transitions from them begin too low, in a true metal by some tenths of an eV. These are the figures of the magnetic order that is given, and can change much with that order. The plasma energy and colour can be far off if the moments are false.", "The lowest plasmon is taken as the first energy at which ε₁ rises through zero with an ε₂ under 2, or under 5 if that zero is sharp. The strongest peak of energy loss can lie far higher. Over 8 eV ε₁ often grazes zero, so the plasmon can be many eV wide, and another zero could have counted. Its energy hasn't been tested against measurement."], "caution": "The crystal's structure or ground state is in some doubt; see the notes after the results.", "structure": {"cell": {"a": 8.318}, "sites": [["Ba", "6b", 0, 0.5, 0.5], ["Ag", "8c", 0.1923, 0.1923, 0.1923], ["Al", "8c", 0.3757, 0.3757, 0.3757]], "relaxed_in": "r²SCAN", "starting_structure": "a calculated one from the Alexandria database"}, "values": {"unscreened_plasma_energy_of_free_electrons_eV": 2.32, "lowest_plasmon_eV": 9.89, "interband_onset_eV": null, "reflectance_percent": {"450 nm": 50, "550 nm": 54, "633 nm": 53, "650 nm": 53}, "permittivity_at_633_nm": {"ε1": -0.95, "ε2": 18}, "dip_in_reflectance": {"wavelength_nm": 420, "reflectance_percent": 46}, "interband_ε2": {"0.5 eV": 38, "0.75 eV": 40, "1 eV": 39, "1.25 eV": 25, "1.5 eV": 22, "2 eV": 18, "3 eV": 10, "5 eV": 3.3}, "plasmonic_quality_−ε1/ε2_at_633_nm": 0.05, "colour_CIELAB": {"L*": 78, "a*": -2, "b*": 4, "C*": 4}, "sunlight_absorbed_by_an_opaque_piece_percent": 44, "daylight_through_a_10_nm_film_percent": 28, "absorption_of_a_small_sphere_in_water_um2_per_um3": {"400 to 700 nm": 20, "700 to 1350 nm": 6.1}, "mean_interband_ε2_from_800_to_2500_nm": 33}, "ground_state": {"method": "r²SCAN", "program": "dft", "energy_above_hull_meV_per_atom": 60, "magnetic_order": "ferromagnetic", "kind_of_order_is_decided_in_this_method": false}, "notes_on_the_results": {"notes": ["The mean ε₁ first rises through zero at 0.52 eV, but with an ε₂ of 41 that is too damped to count as a plasmon. The lowest zero that is sharp, or has little loss, is the plasmon at 9.89 eV.", "The mean ε₂ of the transitions between bands is already over 1 at 0.3 eV, the lowest energy that is looked at, so no onset is given. A clear window, in which it stays under 1 just above the plasmon, is looked for only where the plasmon lies under 5 eV.", "Between 0.5 and 5 eV, a small sphere of it in water absorbs with its most prominent peak at 4.86 eV, where its cross-section for each volume is 142 μm² per μm³ and ε is −2.5 + 3.4i. The sphere's plasmon needs ε₁ near −3.5 and a small ε₂.", "The remaining notes are on the crystal's structure and ground state.", "Another structure of this formula, one built by analogy with a form of Ba₃Pt₄Al₄, in space group Cmcm, lies 46 meV per atom below the crystal.", "DFT often gives a metal weak moments that the real one lacks, so this one's may not be real."]}, "run_times": {"this_property": ["r²SCAN single point with independent-particle optics (11 atoms, 7×7×7 k-mesh, 155 bands, k·p interpolation between the k-points, spin-polarised): 5.8 min on 4 vCPUs (Intel Xeon)."]}}